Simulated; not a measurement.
{"film": "amorphous In–Ga–Zn oxide (In:Ga:Zn = 2:3:1)", "defect": "one H in an oxygen vacancy", "method": "Plane-wave PAW DFT in VASP 6.6.1, with the potentials In_d, Ga_d_GW, Zn, O and H, at 450 eV, in a periodic amorphous cell of about 72 metal atoms, made self-consistent at the one k-point (¼, ¼, ¼). Each run begins with a rough one in PBEsol, which in a charged cell gives a BRMIX warning, as it starts from neutral atoms. Every run is a single point at a structure that r²SCAN relaxed in our DFT code, in a cell that a learned potential had quenched. A defect's structure is a minimum from a search about one site. It needn't be the lowest there, nor its charge the stable one. The cell has one defect for about 100 O, and a uniform background cancels any charge. Its O are matched to the perfect film's by the least movement, which also names any vacant site, and a distance from the defect is from the nearest of that site and its H. r²SCAN and LAK are meta-GGAs, and HSE06 is a screened hybrid. A hyperfine coupling, as ESR or ENDOR sees it, is between the cell's one unpaired electron and a nucleus, with the atoms at rest, scalar relativity and no spin–orbit coupling. It has an isotropic (Fermi contact) part and a dipolar one, and its principal values include both. The core's polarisation is included for O, and left out for the metals. The nuclear g-factors are 5.586 for ¹H, −0.758 for ¹⁷O, 1.231 for ¹¹⁵In, 1.344 for ⁶⁹Ga and 0.350 for ⁶⁷Zn, from PySCF's table. An atom's spin is that within its own sphere, so the atoms' spins add up to less than one, and H's small sphere holds only about 37% of a neutral H atom's. The spread is the share of the atoms over which the spin lies, by the participation ratio of their spins' sizes. The pattern's standard deviation is that in field of all the ESR lines together, resolved splittings included, from the couplings of all the cell's In, Ga and H, taken as those isotopes, over all directions, at a g of 2 and in a much greater field. It isn't one line's width, and where one nucleus gives most of it, ESR may see separate lines. In, Ga and Zn count as bonded to O within 2.65, 2.35 and 2.5 Å, and to H within 2.45, 2.2 and 2.25, and H to O within 1.3.", "film's_making": "The film is modelled by 8 cubic, periodic and stoichiometric cells of 174 atoms, with no surface and no hydrogen of their own. A learned potential cooled each from a melt, at 10 K/ps from 1,900 to 700 K, at no pressure. r²SCAN relaxed the cells to zero pressure, though a cube keeps a shear stress of about 1 GPa, and aged them: it put a vacancy (neutral, and +2) or a proton at each O, or a hydride beside each metal atom, relaxed, undid that and relaxed again, and kept any form that was over 0.04 eV lower with no O–O or metal–metal bond. A wider search can still find lower ones. A sputtered or ALD film isn't made so, and its structure may differ.", "known_errors": "Such a form is almost never the stable one, and many sites have none. Of about 2,100, 99% lay over the mean of the two neighbouring charges in HSE06, and a neutral H atom by 1.7 to 3.2 eV. In eight small radicals in r²SCAN, each element's largest principal values were on average within 3% of those of PySCF with all electrons. In another, whose spin lies in a p orbital of O, r²SCAN's isotropic part there was 50% too large, and HSE06's 4%. At a Zn with spin in its d shell, the core's term that is left out can exceed the isotropic coupling. In six defects' cells in r²SCAN, four k-points moved the largest isotropic coupling by at most 3%, though in three the gap closed, so a larger cell, which wasn't tried, might not hold the electron so. LAK's and HSE06's values are at r²SCAN's structure, and would differ at their own. No second code has repeated a film.", "lab_check": "Against the largest principal values at ten nuclei, of interstitial Zn in ZnSe, H in CaF₂, muonium in MgO and the radicals ZnH, GaO and InO, HSE06's median miss was 5%, with eight within 30%, which passes our bars of 15% and three quarters. r²SCAN's was 5%, and LAK's 6%. But the only Ga and In among them, in GaO and InO, were 46 and 68% too small in HSE06, 30 and 44% in r²SCAN, and 10 and 12% in LAK. We found no measured coupling of a vacancy, or in a film.", "series": "Hyperfine couplings: single H atoms in oxygen vacancies in amorphous In–Ga–Zn oxide (In:Ga:Zn = 2:3:1)", "cell": {"name": "cell 4, site 168", "atoms_with_no_defect": "In24 Ga36 Zn12 O102", "side_Å": 13.04, "film's_density_g/cm³": 5.81}, "charge": "0", "hydrogen_is": "H on metal", "metals_about_the_vacant_site_in_the_perfect_film": "In2Ga", "atoms_within_4_Å_of_the_defect_or_described_below,_by_their_numbers_in_this_cell,_xyz_in_Å": "the vacant site: -1.08 0.94 -1.86; H 173: 0.00 0.00 0.00; Ga 50: -1.39 -0.70 -1.66; In 21: 0.33 1.65 -1.02; In 16: -0.55 -0.64 1.89; O 170: -2.67 2.17 -0.63; O 141: -2.12 -1.12 0.08; O 126: -2.99 -0.50 -2.56; In 7: -3.34 1.78 -2.59; O 114: 0.50 2.86 -2.80; O 100: 2.35 1.18 -0.58; O 132: 1.38 0.18 2.33; Ga 30: -0.30 2.13 -4.33; O 72: -2.14 2.20 -4.19; O 104: -1.62 1.13 2.09; O 140: -0.25 -1.83 -2.47; Zn 64: -2.90 0.76 0.64; O 81: 0.72 2.99 0.50; O 135: 0.28 -2.58 1.76; O 82: 0.12 0.41 -4.87; In 10: 2.36 1.94 1.48; Ga 42: 3.19 -0.23 -1.40; In 15: 2.17 -2.62 0.95; Zn 61: 0.91 -1.13 -3.91; O 99: 3.43 -1.67 -0.29; O 148: 2.46 -0.46 -3.03; In 19: -2.95 4.19 0.05", "electrons": "one more than O²⁻, OH⁻, H⁻ and H₂ need", "spin's_spread": {"r²SCAN": 0.059, "LAK": 0.059, "HSE06": 0.055}, "atom_with_the_most_spin_in_its_sphere": {"r²SCAN": "Ga 50", "LAK": "Ga 50", "HSE06": "Ga 50"}, "nuclei,_which_are_any_H_and_the_atoms_with_the_most_spin_or_contact_density": [{"nucleus": "¹H of atom 173", "neighbours_(and_how_many_O_each_metal_has)": "In at 1.97 Å (3 O), In at 2.07 Å (5 O); nearest O at 2.40 and 2.69 Å", "spin_in_s,_p_and_d": {"r²SCAN": "0.094 0.001 0.000", "LAK": "0.087 0.001 0.000", "HSE06": "0.089 0.001 0.000"}, "isotropic_coupling_MHz": {"r²SCAN": 368, "LAK": 340, "HSE06": 343}, "principal_values_MHz": {"r²SCAN": [364, 365, 376], "LAK": [335, 336, 348], "HSE06": [338, 340, 351]}}, {"nucleus": "⁶⁹Ga of atom 50", "neighbours": "O at 1.80, 1.85 and 1.93 Å; nearest metal In at 2.99 Å", "from_the_defect_Å": 1.68, "in_the_perfect_film": "O at 1.79, 1.82, 1.83 and 1.95 Å; nearest metal Ga at 3.13 Å", "moved_from_there_Å": 0.19, "spin_in_s,_p_and_d": {"r²SCAN": "0.046 0.062 0.009", "LAK": "0.048 0.064 0.009", "HSE06": "0.046 0.062 0.010"}, "isotropic_coupling_MHz": {"r²SCAN": 894, "LAK": 927, "HSE06": 860}, "principal_values_MHz": {"r²SCAN": [850, 853, 980], "LAK": [877, 880, 1023], "HSE06": [816, 818, 945]}}, {"nucleus": "¹¹⁵In of atom 21", "neighbours": "O at 2.07, 2.12 and 2.16 Å; H at 1.97 Å; nearest metal Ga at 2.99 Å", "from_the_defect_Å": 1.79, "in_the_perfect_film": "O at 2.01, 2.02, 2.05 and 2.10 Å; nearest metal In at 3.23 Å", "moved_from_there_Å": 0.33, "spin_in_s,_p_and_d": {"r²SCAN": "0.041 0.037 0.013", "LAK": "0.043 0.040 0.011", "HSE06": "0.048 0.039 0.013"}, "isotropic_coupling_MHz": {"r²SCAN": 1297, "LAK": 1248, "HSE06": 1383}, "principal_values_MHz": {"r²SCAN": [1244, 1254, 1394], "LAK": [1187, 1204, 1353], "HSE06": [1325, 1337, 1486]}}, {"nucleus": "¹⁷O of atom 114", "neighbours_(and_how_many_O_each_metal_has)": "Ga at 1.87 Å (4 O), Ga at 1.90 Å (5 O), In at 2.16 Å (3 O)", "from_the_defect_Å": 2.65, "in_the_perfect_film": "Ga at 1.86 Å (5 O), Ga at 1.88 Å (4 O), In at 2.10 Å (4 O)", "moved_from_there_Å": 0.18, "spin_in_s,_p_and_d": {"r²SCAN": "0.007 0.034 0.000", "LAK": "0.007 0.038 0.000", "HSE06": "0.007 0.034 0.000"}, "isotropic_coupling_MHz": {"r²SCAN": -63.2, "LAK": -62.3, "HSE06": -64.3}, "principal_values_MHz": {"r²SCAN": [-56.5, -56.6, -76.4], "LAK": [-55.5, -55.8, -75.6], "HSE06": [-57.5, -57.6, -77.9]}}, {"nucleus": "¹¹⁵In of atom 16", "neighbours": "O at 2.07, 2.12, 2.15, 2.16 and 2.44 Å; H at 2.07 Å; nearest metal Zn at 3.00 Å", "from_the_defect_Å": 2.07, "in_the_perfect_film": "O at 2.05, 2.08, 2.11, 2.14 and 2.42 Å; nearest metal Zn at 3.03 Å", "moved_from_there_Å": 0.14, "spin_in_s,_p_and_d": {"r²SCAN": "0.011 0.017 0.011", "LAK": "0.010 0.018 0.009", "HSE06": "0.013 0.018 0.010"}, "isotropic_coupling_MHz": {"r²SCAN": 311, "LAK": 281, "HSE06": 332}, "principal_values_MHz": {"r²SCAN": [285, 287, 360], "LAK": [255, 257, 329], "HSE06": [305, 307, 384]}}, {"nucleus": "¹⁷O of atom 126", "neighbours_(and_how_many_O_each_metal_has)": "Ga at 1.85 Å (3 O), Ga at 1.92 Å (5 O), In at 2.30 Å (5 O)", "from_the_defect_Å": 2.5, "in_the_perfect_film": "Ga at 1.82 Å (4 O), Ga at 1.84 Å (4 O), In at 2.38 Å (6 O)", "moved_from_there_Å": 0.2, "spin_in_s,_p_and_d": {"r²SCAN": "0.004 0.032 0.000", "LAK": "0.005 0.035 0.000", "HSE06": "0.004 0.030 0.000"}, "isotropic_coupling_MHz": {"r²SCAN": -40.4, "LAK": -41.5, "HSE06": -38.2}, "principal_values_MHz": {"r²SCAN": [-33.6, -33.9, -53.6], "LAK": [-34.8, -34.9, -54.8], "HSE06": [-31.7, -32.1, -50.9]}}, {"nucleus": "¹¹⁵In of atom 19", "neighbours": "O at 2.11, 2.12, 2.14, 2.17 and 2.28 Å; nearest metal Ga at 3.11 Å", "from_the_defect_Å": 4.2, "in_the_perfect_film": "O at 2.07, 2.12, 2.12, 2.21 and 2.24 Å; nearest metal Ga at 3.09 Å", "moved_from_there_Å": 0.08, "spin_in_s,_p_and_d": {"r²SCAN": "0.002 0.002 0.000", "LAK": "0.002 0.002 0.000", "HSE06": "0.002 0.001 0.000"}, "isotropic_coupling_MHz": {"r²SCAN": 70.0, "LAK": 58.1, "HSE06": 58.5}, "principal_values_MHz": {"r²SCAN": [68.0, 68.3, 73.7], "LAK": [56.0, 56.3, 62.0], "HSE06": [56.6, 56.8, 62.1]}}], "ESR_pattern's_standard_deviation_mT": {"whole": {"r²SCAN": 142.1, "LAK": 137.0, "HSE06": 150.5}, "without_the_nucleus_that_adds_most": {"r²SCAN": 49.2, "LAK": 48.0, "HSE06": 49.5}}, "run_times": ["r²SCAN single point with spin, and hyperfine couplings, in VASP (174 atoms): 1,503 s on 16 vCPUs (Intel Xeon).", "LAK single point with spin, and hyperfine couplings, in VASP (174 atoms): 1,605 s on 16 vCPUs (Intel Xeon).", "HSE06 single point with spin, and hyperfine couplings, in VASP (174 atoms): 3,581 s on 32 vCPUs (Intel Xeon)."]}